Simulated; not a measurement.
{"fragment": "SiH2I2", "formula": "SiH2I2", "covered_by": "PF3*, 2 in the cell, or 1.8 a nm²", "face": "CoSi₂(111)", "about": "Part of a network of reactions for the thermal atomic layer deposition of CoSi2 on itself. The slab was cut from the crystal at rev-vdW-DF2's lattice (a = 5.349 Å), and is 10.7 Å thick, with its lowest 50% of atoms held and Si outermost. In rev-vdW-DF2 it had the lowest surface energy of 18 endings of 9 low-index faces that aren't polar, each in its smallest cell, at chemical potentials midway between those of the film's equilibria with its two neighbouring solids. In rev-vdW-DF2's tests of this slab with Cl, CO and an adatom, a finer k-mesh than the energies' moved an energy of adsorption by up to 0.02 eV (1.6%), a wider cell (where the site was the same) by 0.01 eV (1.2%), and more held layers by 0.09 eV (7.5%), where the percentages are of those energies' mean size.", "method": "Plane-wave PAW DFT in our DFT code. rev-vdW-DF2 made the structures and vibrations, from starts that learned potentials proposed, and r²SCAN+rVV10, optB88-vdW and RPBE are single points on those structures. optB88-vdW is close kin to rev-vdW-DF2, so their agreement shows little. RPBE has no dispersion, so it binds large fragments too weakly, to the slab and to each other. A star marks what is adsorbed. Energies are electronic, with no zero-point energy unless they say so. PET-MAD ran with D3 dispersion. The slab is Co36Si72, with its lowest 54 atoms held, in a cell of 1.12 nm² by 30 Å, with a dipole correction. Its k-mesh is 2×2 shifted for structures and 3×3 shifted for energies, which are extrapolated from a Gaussian smearing of 0.2 eV. Each energy had a search for lower electronic states. rev-vdW-DF2's also tested for a magnet, and the other methods have spin only where it found one. In a bond or a structure the slab's atoms are marked (s) and the layer's (l), and z is from the slab's highest atom under the layer alone. Atoms count as bonded within 1.22 times the sum of their covalent radii plus 0.1 Å, and hollows of different stacking aren't told apart. Wavenumbers are with the slab held still, so by the reduced mass the stretch of a bond to one of its atoms is too low, by up to about half where that atom is much the lighter. The layer is held still too, so the stretch of a heavy atom's bond to one of its light atoms can be several times too low. The layer's copies are spectators, and whatever the equation names is added to them. Every structure has that same count, which stay whole on the slab but are arranged anew, and its energy is taken against the layer alone, as its own search arranged it, which needn't be the lowest way. What is added can squeeze the spectators into the rest of a small cell, which can cost more than on a wide face at this coverage. Only a metal atom that is added, bare or in a complex, may bond to spectators, and not if one of its ligands is their like. Any other bond to one counts as another species, and so as another step. Whether such a layer would form, or last at a process's temperature, isn't tested here.", "the_layer_alone_in_rev-vdW-DF2": {"copies_by_their_bonds": {"P to 1 Co": 2}}, "known_errors": ["Against 9 binding energies of H, O and small molecules on Ru, Rh and Ir, derived from measurements, the mean absolute error was 0.33 eV (29% of the mean size) in rev-vdW-DF2, 0.49 (43%) in r²SCAN+rVV10, 0.33 (29%) in optB88-vdW and 0.29 (25%) in RPBE. In rev-vdW-DF2, all of them were too strong. RPBE's error is mostly that of NH₃ and two alkanes, which it binds too weakly or not at all. In rev-vdW-DF2, 7 differences between them of over 0.2 eV (0.61 on average) were 25% off, and 100% had the right sign. So rev-vdW-DF2 missed our pass mark (0.2 eV and 25%, with differences under 50% off and 85% right in sign). Trends between faces are barely tested. No measured case had a halogen, a precursor or a large ligand, or was on Mo or a compound.", "That check is of clean faces. Among spectators only two values were checked, water's binding among O on Ru and CO's barrier to burning among O on Rh (with 0.44 of a layer, against the measured 0.5), and the mean absolute error was 0.18 eV (20% of the mean size) in rev-vdW-DF2, 0.33 (37%) in r²SCAN+rVV10, 0.18 (21%) in optB88-vdW and 0.27 (30%) in RPBE. These are too few for a pass.", "A lower arrangement may exist. A fragment that is no step's reactant has seldom had such a start.", "Of 161 random states and tops on covered faces, a search twice as long from another seed found one lower by over 0.1 eV for 29 (18%), by 1.12 eV at most, and only a higher one for 25. It found one for 1 of the 2 that had none.", "In 14 random cases with no spin in the narrower cells, VASP's r²SCAN+rVV10 gave the saddles' heights over their two ends within 0.008 eV of this program's on average (1.0% of their mean size), and 0.04 eV at worst."], "search": "The learned potential PET-MAD relaxed 56 starts, and then 32 changes to the lowest. The starts brought the free molecule down onto the layer or into a hole in it, or took its poses from the clean face, so a lower form may lie behind a barrier. Some were set aside, as a spectator broke up (1 start). Another learned potential relaxed the lowest again. DFT relaxed 4 of the proposed structures.", "reaction": "SiH2I2(g) → SiH2I2*", "its_energy_eV": {"covered": {"rev-vdW-DF2": -0.66, "r²SCAN+rVV10": -0.65, "optB88-vdW": -0.8, "RPBE": 0.25, "range": "1.05 eV, 178% of their mean size (0.15 eV without RPBE)", "signs": "differ, but only by RPBE's"}, "clean": {"rev-vdW-DF2": -0.53, "r²SCAN+rVV10": -0.53, "optB88-vdW": -0.63, "RPBE": 0.24}}, "rise_from_the_clean_face_eV": {"rev-vdW-DF2": -0.13, "r²SCAN+rVV10": -0.12, "optB88-vdW": -0.17, "RPBE": 0.02, "range": "0.19 eV, 173% of their mean size (0.05 eV without RPBE)", "signs": "too near zero to tell"}, "in_rev-vdW-DF2": {"bonded": "no bond to the slab", "bonded_on_the_clean_face": "no bond to the slab", "bonds_to_the_slab_Å": "none, and the nearest contact is 3.21 Å", "own_bonds_Å": {"I1–Si2": 2.46, "Si2–H3": 1.49, "Si2–H4": 1.49, "Si2–I5": 2.46}, "bader_charge_e": 0.05, "bader_charges_e": {"I1": -0.48, "Si2": 2.26, "H3": -0.62, "H4": -0.63, "I5": -0.48}, "work_function_eV": {"the_layer_alone": 5.28, "with_it": 5.01}, "wavenumbers_cm-1": "11 12 21 27 29 73 83 307 367 468 630 742 876 2141 2187", "to_the_nearest_spectators_Å": ["I1–F(l) 3.84", "I5–F(l) 4.05"], "structure_Å": "I1 0.00 0.00 3.36; Si2 -0.14 2.45 3.54; H3 -0.72 2.78 4.87; H4 -0.97 2.94 2.41; I5 2.07 3.50 3.37; F(l) -3.70 -0.70 2.59; F(l) 5.27 5.86 2.59"}, "run_times": ["a search for a fragment's layers with the learned potential PET-MAD (144 atoms): 6,274 s on 16 vCPUs (AMD EPYC).", "anneals by molecular dynamics, and relaxations with a learned potential, and not DFT (116 atoms): 152 s on one shared H100.", "relaxations with a learned potential, and not DFT, 2 runs (116 to 121 atoms): 1 to 2 s each on one shared H100.", "rev-vdW-DF2 relaxation of a slab in our DFT code, 7 runs (116 to 121 atoms): 50 to 256 s each on 16 vCPUs (AMD EPYC, Intel Xeon).", "rev-vdW-DF2 single point on a slab in our DFT code, with a search for lower electronic states, 4 runs (116 to 121 atoms): 32 to 415 s each on 16 vCPUs (AMD EPYC).", "a search for a fragment's poses with the learned potential PET-MAD (113 atoms): 597 s on 16 vCPUs (AMD EPYC).", "a search for a fragment's poses among spectators with the learned potential PET-MAD (121 atoms): 593 s on 16 vCPUs (Intel Xeon).", "r²SCAN+rVV10 single point on a slab in our DFT code, with a search for lower electronic states, 2 runs (116 to 121 atoms): 223 to 388 s each on 16 vCPUs (AMD EPYC).", "optB88-vdW single point on a slab in our DFT code, with a search for lower electronic states, 2 runs (116 to 121 atoms): 56 to 61 s each on 16 vCPUs (AMD EPYC).", "RPBE single point on a slab in our DFT code, with a search for lower electronic states, 2 runs (116 to 121 atoms): 74 to 109 s each on 16 vCPUs (AMD EPYC, Intel Xeon).", "rev-vdW-DF2 force constants of an adsorbate by finite differences in our DFT code (121 atoms): 611 s on 16 vCPUs (Intel Xeon)."]}